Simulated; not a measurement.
{"formula": "C22H24N4O8", "space_group": "P-1", "property": "effective masses", "method": {"name": "r²SCAN+rVV10 without spin–orbit coupling or phonons, as the bare bands' conductivity masses, averaged over each edge's carriers at 300 K", "program": "The DFT code and BoltzTraP2 26.3.1"}, "notes": ["A carrier's mass is the harmonic mean over directions.", "The distance to the next band is the least at one k-point, among the states within 0.1 eV of the edge.", "A density-of-states mass gives the effective density of states at 300 K, and can lie under the conductivity mass where a band isn't parabolic.", "Values are capped at 50 mₑ. A heavier mass is only rough, and the interpolation's noise can make it far too light."], "caution": "Some of these results are doubtful; see the notes after them.", "structure": {"cell": {"a": 4.689, "b": 8.711, "c": 12.774, "alpha": 92.92, "beta": 91.44, "gamma": 102.37}, "sites": [["C", "2i", 0.0302, 0.002, 0.1699], ["C", "2i", 0.0798, 0.7627, 0.742], ["C", "2i", 0.103, 0.276, 0.3615], ["C", "2i", 0.1824, 0.7722, 0.0843], ["C", "2i", 0.2124, 0.9336, 0.0959], ["C", "2i", 0.2792, 0.268, 0.1236], ["C", "2i", 0.3313, 0.8365, 0.4036], ["C", "2i", 0.3496, 0.7066, 0.0124], ["C", "2i", 0.4149, 0.0331, 0.0361], ["C", "2i", 0.4517, 0.1978, 0.0472], ["C", "2i", 0.4209, 0.3789, 0.642], ["H", "2i", 0.0259, 0.6969, 0.1307], ["H", "2i", 0.1289, 0.6552, 0.7702], ["H", "2i", 0.2224, 0.8149, 0.3265], ["H", "2i", 0.1866, 0.8736, 0.4603], ["H", "2i", 0.2832, 0.8444, 0.7266], ["H", "2i", 0.228, 0.6087, 0.4535], ["H", "2i", 0.2386, 0.288, 0.6638], ["H", "2i", 0.3416, 0.4755, 0.6094], ["H", "2i", 0.3248, 0.5803, 0.0037], ["H", "2i", 0.4377, 0.579, 0.289], ["H", "2i", 0.5289, 0.9275, 0.3991], ["H", "2i", 0.466, 0.2789, 0.4912], ["O", "2i", 0.0391, 0.3802, 0.4218], ["O", "2i", 0.1528, 0.0794, 0.7785], ["O", "2i", 0.3119, 0.4104, 0.1395], ["O", "2i", 0.2954, 0.1985, 0.3781], ["N", "2i", 0.0727, 0.1656, 0.1775], ["N", "2i", 0.412, 0.6909, 0.4371]], "relaxed_in": "r²SCAN+rVV10", "starting_structure": "a measured one from the Crystallography Open Database"}, "values": {"electron_mass_mₑ": 5.0, "electron_masses_by_direction_mₑ": {"at 4° from a": 2.2, "at 5° from the normal to the ac plane": 6.8, "normal to the ab plane": "over 50"}, "electron_density_of_states_mass_mₑ": 4.7, "effective_density_of_conduction_states_at_300_K_per_cm3": 2.5e+20, "conduction_bottom_at": "Γ", "distance_to_the_next_conduction_band_eV": 1.61, "hole_mass_mₑ": 14, "hole_masses_by_direction_mₑ": {"at 2° from [1−1−1]": 5.8, "at 20° from the normal to the bc plane": 24, "at 24° from [11−1]": "over 50"}, "hole_density_of_states_mass_mₑ": 10, "effective_density_of_valence_states_at_300_K_per_cm3": 8.5e+20, "valence_top_at": "Γ", "distance_to_the_next_valence_band_eV": 0.04}, "ground_state": {"method": "r²SCAN+rVV10", "program": "dft", "energy_above_hull_meV_per_atom": 158, "magnetic_order": "none"}, "notes_on_the_results": {"notes": ["Electrons, whose edge lies at Γ: 2.24 mₑ at 4° from a, 6.78 at 5° from the normal to the ac plane and 19000 normal to the ab plane, with a harmonic mean of 5.04. Their density-of-states mass, with all bands and valleys, is 4.67 mₑ. At the edge's own wavevector, the next band lies 1.69 eV higher. Among the states within 0.1 eV of the edge, that vertical distance falls to about 1.61 eV.", "Holes, whose edge lies at Γ: 5.84 mₑ at 2° from [1−1−1], 24.4 at 20° from the normal to the bc plane and 180 at 24° from [11−1], with a harmonic mean of 13.8. Their density-of-states mass, with all bands and valleys, is 10.5 mₑ. At the edge's own wavevector, the next band lies 0.12 eV lower. Among the states within 0.1 eV of the edge, that vertical distance falls to about 0.04 eV.", "The gap of these bands, 1.43 eV, is well under HSE06's with spin–orbit coupling, 2.45, so their edges may be other states than the real ones, or have other shapes.", "The remaining notes are on the crystal's structure and ground state.", "In our tests on crystals of molecules, so narrow a gap in r²SCAN+rVV10 was typically 25 to 40% narrower than HSE06's, which may itself be too narrow."], "on_the_method": {"known_error": "We have no test on crystals of molecules or on bands as narrow as its electrons' and holes', whose masses depend strongly on the functional, and whose real carriers often hop as small polarons."}}, "run_times": {"this_property": ["r²SCAN+rVV10 single point with band energies, 4 runs (58 atoms, 24 k-points): from 23 s (bands at 58 k-points) to 82 s (bands at 320 k-points) on 16 vCPUs (Intel Xeon), summing to 4.3 min.", "BoltzTraP2, band interpolation and Boltzmann transport (58 atoms, 5 bands, 271 irreducible k-points): 4 s on 4 vCPUs (AMD EPYC).", "Together these used 69 vCPU-minutes."]}}